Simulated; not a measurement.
{"formula": "Na8P2S", "space_group": "C2/m", "property": "orbital make-up of the electronic states", "method": {"name": "r²SCAN, with Löwdin's projections of the states", "program": "our DFT code", "known_error": "In our tests on 61 crystals, our DFT code and VASP agreed within 0.05 eV on a centre and 1 point on a share nine times in ten, but another choice of orbitals often changes a share by 10 to 60% of itself, and typically moves a centre by 0.1 eV, or by 0.3 for an early metal's d and 0.7 for a metal's p."}, "notes": ["Our DFT code projects the states on free atoms' orbitals, made orthogonal by Löwdin's method, and our own script averages over energy, so counts and shares are approximate.", "A shell's centre is the mean energy of the middle 80% of its filled states, over all its element's atoms, and its marks are the means around their 10% and 90% points. Its count includes its share of the bonds, so a formally empty shell has one too.", "Energies are from the valence-band top, and states are counted down to −17 eV. A shell may have gaps between its marks, so its centre is a mean and needn't be a level. Weight in a distant band can pull a mark far out, and the centre too.", "The shares of the highest filled and the lowest empty state are means over any states that are degenerate with them. Those within 0.3 eV can differ, since a flatter band nearby can outweigh that state."], "caution": "Some of these results are doubtful; see the notes after them.", "structure": {"cell": {"a": 16.834, "b": 4.789, "c": 6.702, "beta": 112.78}, "sites": [["Na", "4i", 0.1005, 0, 0.4333], ["Na", "4i", 0.1659, 0, 0.9469], ["Na", "4i", 0.2849, 0, 0.6936], ["Na", "4i", 0.4834, 0, 0.2283], ["P", "4i", 0.333, 0, 0.3278], ["S", "2a", 0, 0, 0]], "relaxed_in": "r²SCAN", "starting_structure": "a calculated one from the Alexandria database"}, "values": {"filled_shells": {"P 3p": {"electrons_per_atom": 4.8, "centre_eV": -0.81, "lower_mark_eV": -1.6, "upper_mark_eV": -0.3}, "S 3p": {"electrons_per_atom": 5.4, "centre_eV": -2.54, "lower_mark_eV": -2.9, "upper_mark_eV": -1.5}}, "shares_within_0.3_eV_of_the_valence_band_top_percent": {"P 3p": 93, "S 3p": 1, "the rest": 6}, "shares_within_0.3_eV_of_the_conduction_band_bottom_percent": {"P 3p": 9, "S 3p": 2, "the rest": 89}, "shares_of_the_highest_filled_state_percent": {"P 3p": 97, "the rest": 3}, "shares_of_the_lowest_empty_state_percent": {"the rest": 100}}, "ground_state": {"method": "r²SCAN", "program": "our DFT code", "energy_above_hull_meV_per_atom": 33, "magnetic_order": "none"}, "notes_on_the_results": {"notes": ["The rest of the states lies in shells that aren't named, such as most elements' outer s, or in no orbital, as between the atoms. At the conduction-band bottom it is so large that the named shells are a poor description. Most metals' empty p shells aren't projected on, so their neighbours' counts and shares take in part of that weight.", "The remaining notes are on the crystal's structure and ground state.", "At its size, the gap in r²SCAN is typically 20 to 40% too narrow, by our tests, and can be under half the real one."]}, "run_times": {"this_property": ["Our DFT code, r²SCAN single point with density of states (11 atoms, 245 k-points, 1,296-point k-mesh for the density of states): 15 s on 16 vCPUs (AMD EPYC)."]}}